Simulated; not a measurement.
{"material": "amorphous SiO₂/largely crystalline HfO₂ with an oxide layer of 75% W and 25% Lu", "family": "dipole layers between amorphous silica and largely crystalline hafnia", "design": {"dopant": "Lu", "codopant": "W", "share": 75}, "added_cations_1e14_per_cm2": {"Lu": 1.81, "W": 5.44}, "method": "Learned potentials made this structure. NEP89 quenched the two films, and PET-MAD relaxed them, and then, with every mass set to 25 u, melted the middle of the stack at 5000 K, held it at 3200 K for 4.5 ps, cooled it to 1400 K in 9 ps and then to 100 K, and relaxed it. r²SCAN at 500 eV (PAW, Γ point, dipole correction) then relaxed it for up to 12 steps, towards 0.12 eV/Å. Atoms tagged 0 stayed where the potentials put them, and those tagged 2 moved as one body. The undoped stacks' and crystalline oxides' values were calculated beforehand in the DFT code, with the same PAW files. A threshold shift is the vacuum step of a blank, which is the same stack with a layer of HfO₂, less this stack's.", "check_against_measurements": "This method missed its check: for six elements, differences between mean shifts were 0.32 V off, where 0.25 was allowed and predicting no change gives 0.44. That supports a large change's direction, and not its size. The other quantities are unchecked. No measured shift was compared for Lu. No measured shift was compared for W.", "limits": "There is no silicon channel, gate metal or fixed charge, and the layer was put at the interface by hand. The potentials have no explicit long-range electrostatics. PET-MAD's energies favour large dipoles more than r²SCAN's do, so it probably exaggerates differences between layers. The slab's free faces can set its gap. The melt's height is fixed by an assumed volume for each oxide, which the added thickness mostly repeats.", "note": "This is one small glass. Its step scatters from glass to glass by 0.6 to 1.2 V, depending on the layer, so only the mean of many is a prediction. A state's shares are as the DFT code divides it among the atoms, and another division would give other shares.", "zero_of_the_shifts": "The blank only adds HfO₂ to HfO₂, which should shift nothing, yet its vacuum step lies 0.26 ± 0.05 V from that of the stack with no layer, for an unknown cause. So the zero of these shifts is unsure by about that much, and those from the blank were mostly more negative than the measured ones. This layer's mean shift is negative from the blank and positive from the stack with no layer, so the calculation doesn't show which way it moves a threshold.", "threshold_shift_of_all_cells_V": {"mean": -0.038, "standard_error": 0.074, "cells": 126, "mean_from_the_stack_with_no_layer": 0.243}, "r2SCAN": {"vacuum_step_hafnia_less_silica_eV": -3.06, "slab_gap_eV": 2.363, "highest_filled_state_shares": {"Si": 0.04, "O": 0.96, "Hf": 0.0, "W": 0.0, "Lu": 0.0}, "lowest_empty_state_shares": {"Si": 0.0, "O": 0.35, "Hf": 0.06, "W": 0.58, "Lu": 0.0}, "threshold_shift_V": 1.265, "largest_force_left_eV_per_angstrom": 0.074, "dopants": {"Lu": {"effective_coordination_number": 4.92, "oxygen_bond_angstrom": 2.199, "share_of_its_oxygens_on_Si": 0.09, "share_of_its_oxygens_on_Hf": 0.64}, "W": {"effective_coordination_number": 4.36, "oxygen_bond_angstrom": 1.826, "share_of_its_oxygens_on_Si": 0.17, "share_of_its_oxygens_on_Hf": 0.62}}, "Si_O_Si_bridges": 45, "oxygens_on_one_Si": 7, "O_O_bonds": 0}, "structure_from_the_learned_potentials": {"cell_angstrom": [10.5, 10.5, 30.0], "elements": "Si O O Si O O Si O O O O O O O O O O O Si Si O Si O O O O Si Si O O Si O O Si Si O Si O Si Si O O O O Si Si O O O O O O O Si Si O O O Si Si Si O O Si O O O Si O O O Si O O O O Hf O O O O Hf O O O O Hf O O O O O O Hf O Hf O O Hf O O O O Hf Hf Hf Hf Hf O Hf Hf Hf Hf O Hf Hf Hf O Hf O O O O Hf O Hf O O O O O O O O O O Hf O O Hf O Hf O O O O W O O W O W O Lu O O O Lu O O O O O O W O W O W O O O O", "tags": "00100110100011011001000010011011101100100111100001101101110010010111010111121121111211222212122221221222112121112122112211122111221212221122211211111111111111111111111111111", "positions_angstrom": [[9.808, 4.388, 5.883], [6.827, 3.411, 7.677], [9.868, 6.873, 11.798], [0.954, 9.727, 6.33], [6.502, 7.398, 5.334], [4.882, 6.792, 9.809], [2.992, 4.482, 9.027], [2.878, 5.903, 8.239], [8.386, 7.606, 9.681], [0.759, 0.532, 5.345], [5.803, 4.938, 5.886], [9.678, 7.114, 7.338], [5.295, 5.688, 12.306], [4.301, 0.614, 11.242], [9.866, 4.404, 7.498], [2.908, 8.272, 9.02], [9.467, 1.366, 11.844], [4.779, 7.23, 7.172], [6.358, 0.833, 6.318], [8.395, 0.164, 12.24], [8.28, 4.0, 5.489], [10.03, 7.358, 5.775], [0.396, 3.266, 5.39], [7.738, 0.859, 7.217], [6.114, 4.529, 10.09], [0.888, 8.255, 5.649], [6.811, 3.658, 6.08], [9.497, 8.075, 10.776], [2.343, 9.602, 11.105], [4.859, 0.7, 7.035], [0.062, 4.154, 8.946], [1.903, 6.91, 11.182], [4.616, 5.791, 19.227], [3.263, 0.778, 7.469], [5.821, 3.418, 8.94], [3.489, 4.725, 10.584], [3.914, 7.117, 8.515], [10.159, 9.804, 7.352], [5.756, 1.349, 11.099], [6.037, 6.415, 6.53], [4.265, 3.652, 8.496], [0.804, 4.622, 12.316], [6.019, 1.984, 9.662], [1.625, 3.676, 8.824], [4.948, 5.462, 10.749], [0.844, 1.93, 6.195], [7.196, 6.24, 7.688], [6.655, 10.052, 5.337], [10.175, 5.834, 5.208], [1.016, 1.075, 10.102], [0.146, 5.499, 9.822], [2.39, 1.992, 6.758], [0.315, 8.503, 9.917], [2.552, 0.637, 10.584], [7.415, 8.677, 5.732], [8.93, 9.261, 11.679], [9.764, 3.062, 9.834], [3.224, 0.866, 9.079], [9.21, 0.554, 7.864], [8.287, 7.394, 8.107], [10.02, 1.542, 10.323], [6.299, 2.237, 5.474], [8.869, 8.301, 5.087], [1.884, 8.29, 10.306], [10.222, 1.77, 7.395], [5.89, 7.096, 14.416], [6.964, 0.414, 11.523], [5.517, 5.574, 13.888], [7.6, 8.695, 7.374], [9.041, 0.567, 9.448], [2.43, 9.941, 6.998], [0.601, 5.877, 11.369], [6.608, 7.874, 20.612], [2.693, 5.673, 21.142], [4.633, 3.39, 20.195], [6.19, 9.102, 24.901], [4.719, 7.006, 20.805], [9.03, 3.164, 14.256], [2.691, 9.105, 24.903], [7.386, 3.657, 17.077], [2.183, 2.611, 19.627], [9.838, 9.387, 19.256], [9.312, 7.875, 20.755], [4.436, 6.7, 22.899], [9.302, 5.986, 16.316], [8.966, 7.839, 18.306], [4.434, 2.702, 24.475], [9.688, 6.664, 24.86], [0.938, 9.424, 23.09], [2.688, 3.85, 24.913], [6.131, 0.572, 21.192], [6.185, 1.409, 24.846], [6.346, 5.485, 21.334], [2.688, 0.039, 23.37], [0.93, 1.454, 22.89], [6.19, 0.04, 23.373], [4.434, 1.449, 22.89], [8.451, 0.457, 19.013], [9.689, 0.044, 23.376], [9.69, 9.107, 24.908], [0.843, 0.507, 19.054], [4.439, 9.422, 23.084], [7.938, 1.453, 22.894], [4.44, 7.956, 24.48], [2.967, 4.5, 19.369], [9.589, 0.136, 15.27], [0.935, 2.702, 24.48], [8.711, 2.366, 18.103], [6.183, 3.85, 24.903], [0.688, 6.648, 20.727], [0.811, 1.608, 20.795], [8.005, 1.355, 20.766], [7.941, 7.956, 24.481], [9.63, 2.566, 20.322], [6.186, 5.29, 23.379], [2.687, 5.291, 23.386], [0.494, 5.102, 17.114], [2.612, 5.308, 17.435], [0.939, 7.958, 24.485], [9.686, 1.411, 24.851], [10.279, 3.394, 17.713], [2.664, 0.568, 21.294], [2.451, 2.084, 16.836], [9.688, 5.294, 23.386], [7.941, 6.702, 22.898], [3.276, 3.951, 15.988], [1.046, 8.224, 19.549], [4.58, 8.183, 16.863], [7.939, 4.176, 23.093], [7.942, 9.425, 23.088], [3.702, 8.293, 19.88], [2.688, 6.663, 24.856], [4.09, 0.78, 18.837], [2.684, 1.408, 24.841], [0.937, 4.177, 23.098], [6.191, 6.66, 24.851], [4.387, 1.497, 20.74], [4.539, 3.651, 17.566], [4.433, 4.173, 23.088], [7.936, 2.704, 24.48], [9.685, 3.853, 24.912], [6.042, 4.311, 18.69], [6.791, 4.679, 14.388], [0.934, 6.705, 22.902], [1.291, 4.272, 15.478], [0.537, 1.114, 14.597], [3.884, 1.604, 13.092], [9.759, 0.132, 21.222], [0.988, 5.377, 19.234], [9.647, 7.792, 16.562], [8.496, 1.562, 16.287], [7.54, 3.162, 15.23], [4.148, 0.196, 13.995], [0.71, 3.044, 13.726], [0.882, 7.28, 16.922], [4.251, 5.154, 14.775], [9.545, 5.503, 21.309], [2.753, 7.828, 18.062], [10.05, 9.687, 17.154], [9.727, 8.556, 14.933], [7.509, 8.413, 16.346], [8.256, 0.142, 13.816], [7.158, 2.745, 19.489], [3.098, 2.806, 14.215], [2.455, 0.87, 18.097], [5.416, 2.43, 12.329], [6.045, 7.439, 16.22], [6.233, 5.962, 17.119], [7.904, 6.564, 20.751], [2.328, 1.598, 12.047], [2.428, 9.833, 17.265], [7.75, 5.622, 19.261], [6.296, 2.077, 14.793]]}, "structure_after_r2SCAN": {"cell_angstrom": [10.5, 10.5, 30.0], "elements": "Si O O Si O O Si O O O O O O O O O O O Si Si O Si O O O O Si Si O O Si O O Si Si O Si O Si Si O O O O Si Si O O O O O O O Si Si O O O Si Si Si O O Si O O O Si O O O Si O O O O Hf O O O O Hf O O O O Hf O O O O O O Hf O Hf O O Hf O O O O Hf Hf Hf Hf Hf O Hf Hf Hf Hf O Hf Hf Hf O Hf O O O O Hf O Hf O O O O O O O O O O Hf O O Hf O Hf O O O O W O O W O W O Lu O O O Lu O O O O O O W O W O W O O O O", "tags": "00100110100011011001000010011011101100100111100001101101110010010111010111121121111211222212122221221222112121112122112211122111221212221122211211111111111111111111111111111", "positions_angstrom": [[9.808, 4.388, 5.883], [6.827, 3.411, 7.677], [9.883, 6.957, 11.78], [0.954, 9.727, 6.33], [6.502, 7.398, 5.334], [4.899, 6.828, 9.794], [3.005, 4.494, 9.042], [2.878, 5.903, 8.239], [8.396, 7.666, 9.679], [0.759, 0.532, 5.345], [5.803, 4.938, 5.886], [9.678, 7.114, 7.338], [5.37, 5.833, 12.263], [4.282, 0.742, 11.28], [9.866, 4.404, 7.498], [2.917, 8.295, 9.007], [9.442, 1.434, 11.825], [4.779, 7.23, 7.172], [6.358, 0.833, 6.318], [8.386, 0.248, 12.254], [8.28, 4.0, 5.489], [10.03, 7.358, 5.775], [0.396, 3.266, 5.39], [7.738, 0.859, 7.217], [6.134, 4.557, 10.076], [0.888, 8.255, 5.649], [6.811, 3.658, 6.08], [9.49, 8.171, 10.776], [2.378, 9.664, 11.114], [4.859, 0.7, 7.035], [0.066, 4.196, 8.942], [1.918, 6.986, 11.137], [4.688, 6.289, 19.175], [3.263, 0.778, 7.469], [5.826, 3.436, 8.935], [3.528, 4.758, 10.596], [3.914, 7.117, 8.515], [10.159, 9.804, 7.352], [5.76, 1.41, 11.114], [6.037, 6.415, 6.53], [4.265, 3.652, 8.496], [0.857, 4.74, 12.233], [6.033, 2.01, 9.67], [1.628, 3.704, 8.866], [4.986, 5.508, 10.727], [0.844, 1.93, 6.195], [7.196, 6.24, 7.688], [6.655, 10.052, 5.337], [10.175, 5.834, 5.208], [1.026, 1.136, 10.135], [0.13, 5.574, 9.774], [2.39, 1.992, 6.758], [0.318, 8.613, 9.937], [2.562, 0.704, 10.597], [7.415, 8.677, 5.732], [8.91, 9.324, 11.724], [9.765, 3.115, 9.841], [3.227, 0.889, 9.084], [9.21, 0.554, 7.864], [8.287, 7.394, 8.107], [10.02, 1.593, 10.315], [6.299, 2.237, 5.474], [8.869, 8.301, 5.087], [1.896, 8.375, 10.283], [10.222, 1.77, 7.395], [5.947, 7.449, 14.3], [6.931, 0.45, 11.571], [5.625, 5.891, 13.833], [7.6, 8.695, 7.374], [9.059, 0.593, 9.451], [2.43, 9.941, 6.998], [0.606, 5.986, 11.294], [6.648, 8.392, 20.532], [2.772, 6.21, 21.126], [4.708, 3.914, 20.186], [6.245, 9.698, 24.89], [4.755, 7.508, 20.756], [9.113, 3.452, 14.198], [2.747, 9.701, 24.892], [7.472, 4.097, 17.045], [2.263, 3.122, 19.629], [9.887, 9.878, 19.212], [9.364, 8.413, 20.731], [4.492, 7.296, 22.888], [9.367, 6.394, 16.294], [8.988, 8.313, 18.292], [4.49, 3.298, 24.464], [9.743, 7.259, 24.849], [0.994, 10.02, 23.079], [2.744, 4.446, 24.901], [6.186, 1.118, 21.197], [6.241, 2.005, 24.835], [6.421, 6.032, 21.329], [2.744, 0.635, 23.358], [0.986, 2.05, 22.879], [6.246, 0.636, 23.362], [4.49, 2.045, 22.878], [8.51, 0.956, 19.015], [9.745, 0.64, 23.365], [9.745, 9.703, 24.896], [0.902, 1.018, 19.036], [4.495, 10.018, 23.073], [7.994, 2.049, 22.882], [4.495, 8.552, 24.468], [3.043, 4.996, 19.331], [9.624, 0.513, 15.261], [0.991, 3.298, 24.469], [8.796, 2.859, 18.088], [6.238, 4.446, 24.892], [0.759, 7.17, 20.688], [0.863, 2.138, 20.77], [8.062, 1.882, 20.748], [7.996, 8.552, 24.469], [9.689, 3.091, 20.297], [6.242, 5.886, 23.368], [2.742, 5.887, 23.374], [0.599, 5.546, 17.039], [2.696, 5.72, 17.371], [0.994, 8.554, 24.474], [9.742, 2.007, 24.839], [10.375, 3.88, 17.708], [2.721, 1.102, 21.292], [2.504, 2.503, 16.809], [9.744, 5.889, 23.375], [7.997, 7.298, 22.887], [3.354, 4.318, 15.934], [1.101, 8.736, 19.512], [4.632, 8.591, 16.757], [7.994, 4.772, 23.082], [7.998, 10.021, 23.076], [3.744, 8.774, 19.82], [2.744, 7.259, 24.845], [4.149, 1.275, 18.846], [2.74, 2.004, 24.83], [0.993, 4.773, 23.087], [6.247, 7.256, 24.839], [4.444, 2.031, 20.724], [4.601, 4.086, 17.552], [4.489, 4.769, 23.076], [7.992, 3.3, 24.469], [9.741, 4.449, 24.901], [6.103, 4.777, 18.622], [6.928, 5.06, 14.363], [0.99, 7.3, 22.891], [1.38, 4.669, 15.425], [0.621, 1.406, 14.619], [3.882, 1.822, 13.088], [9.826, 0.686, 21.224], [1.097, 5.917, 19.195], [9.675, 8.194, 16.555], [8.61, 2.001, 16.301], [7.642, 3.532, 15.2], [4.164, 0.468, 14.069], [0.802, 3.326, 13.736], [0.927, 7.708, 16.94], [4.381, 5.486, 14.758], [9.599, 6.052, 21.284], [2.816, 8.248, 17.995], [10.097, 10.125, 17.142], [9.862, 8.933, 14.938], [7.569, 8.801, 16.254], [8.271, 0.347, 13.839], [7.227, 3.253, 19.471], [3.191, 3.118, 14.187], [2.523, 1.308, 18.084], [5.456, 2.533, 12.321], [6.092, 7.844, 16.099], [6.288, 6.387, 17.027], [7.947, 7.102, 20.702], [2.327, 1.706, 12.08], [2.515, 10.27, 17.26], [7.798, 6.137, 19.234], [6.379, 2.458, 14.807]]}, "run_times": ["melt and quench of 2 cells with the learned potential PET-MAD, 64 runs (173 atoms): 2,756 to 6,761 s each on 4 vCPUs (AMD EPYC, Intel Xeon).", "r²SCAN relaxation, 127 runs (173 atoms): 136 to 1,190 s each on 16 vCPUs (AMD EPYC, Intel Xeon).", "HSE06 single point, 4 runs (173 atoms): 491 to 932 s each on 16 vCPUs (AMD EPYC, Intel Xeon)."]}